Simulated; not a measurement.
{"formula": "Sr4As2O", "space_group": "I4/mmm", "property": "point defect", "of": {"defect": "Li on Sr's site", "site": ["Sr", "4c", 0, 0.5, 0]}, "method": {"name": "r²SCAN+rVV10 supercell at one k-point, searched from several starting structures in PBEsol, corrected for its size, and set against HSE06's band edges", "program": "VASP 6.6.1, with our DFT code for the band edges and the permittivity, and pydefect 0.10.1 for the correction", "known_error": "Twenty-four acceptors' levels were 0.26 eV from measured ones on average, and mostly too deep; formation energies were 0.5 eV off for Schottky and Frenkel pairs, nearly all in halides, and a like calculation of neutral oxygen vacancies was 0.8 eV off."}, "notes": ["Only the nearest neighbours are listed, so longer bonds may be left out.", "The remaining notes are on the crystal's structure and ground state.", "The gap in r²SCAN+rVV10 is typically 20 to 30% too narrow, by our tests."], "caution": "Some of these results are doubtful; see the notes after them.", "values": {"stable_charges": null, "transition_levels": null, "formation_energy_with_fermi_level_at_valence_band_top_eV": null, "formation_energy_with_fermi_level_in_mid_gap_eV": null}, "structure": {"cell": {"a": 4.827, "c": 16.284}, "sites": [["Sr", "4c", 0, 0.5, 0], ["Sr", "4e", 0, 0, 0.1731], ["As", "4e", 0, 0, 0.364], ["O", "2a", 0, 0, 0]], "relaxed_in": "r²SCAN+rVV10", "starting_structure": "a calculated one from the Materials Project"}, "ground_state": {"method": "r²SCAN+rVV10", "program": "our DFT code", "energy_above_hull_meV_per_atom": 0, "magnetic_order": "none"}, "notes_on_the_results": {"notes": ["Charges from +1 to −1 were calculated, in a supercell of 56 atoms whose images lie 9.7 Å apart. There, at one mean-value k-point, away from Γ, VASP relaxed eight defect structures with PBEsol, and then, with r²SCAN+rVV10, the best at each charge that the defect held. A relaxation stops, often at its first step in the second functional, once it is predicted to gain under 4 meV more in the first or 8 meV in the second, and that gain is counted. One that runs out of steps may have up to 50 meV left. The size correction (after Kumagai and Oba) uses a static permittivity of 25 to 44 by axis. Of two sites it is on the one that is lowest at a charge of −1, by 0.47 eV in PBEsol. Its other charges were started only there, and on another site its levels may differ.", "The band edges are HSE06's, by our DFT code, 1.8 eV apart. Aligned by the mean electrostatic potential, HSE06's valence-band top lies 0.24 eV below r²SCAN+rVV10's, and its conduction-band bottom 0.10 eV above r²SCAN+rVV10's, whose gap is 1.49 eV with the supercell's settings. Unless it is said below, a deep level stays put while those edges move, so its depth changes by that edge's shift.", "The defect's levels aren't settled, since at a charge of +1 a run didn't finish or didn't settle.", "The study goes on without counting those runs of the defect, so none of the numbers below is settled. That leaves no calculated state at a charge of +1, though one there may be stable. It may lie far lower, so any formation energy below may be far too high, and any charge beyond those that were calculated is a guess. As the Fermi level rises through the gap, the defect's charge goes from 0 to −1. (0/−1) lies 0.13 eV above the valence-band top and 1.70 eV below the conduction-band bottom: its hole traps itself on a pair of As that were 4.38 Å apart, though it is at the point of spreading. That comes from the closed shell's own orbital, counted from the band edge, which avoids the self-interaction that spreads such a carrier. This level moves with that edge, so HSE06's shift is no part of its depth. In our tests a carrier that spreads this far over its neighbours came out 0.2 to 0.3 eV too deep in a cell of the usual size. So this acceptor may really be shallow.", "At a charge of −1, it has 2 O at 2.29 to 2.34 Å and 4 As at 3.32 Å, where Sr had 2 O at 2.41 Å and 4 As at 3.28 Å. At a charge of 0 the defect has the trapped hole. It is shared by two As, which close from 4.38 to 4.17 Å and hold 28% of its orbital each.", "Formation energy, not settled: 0.35 eV with the Fermi level in mid-gap (1.13 eV at the valence-band top and −0.56 eV at the conduction-band bottom), under the conditions of growth that favour the defect most, with chemical potentials, counted from the elements at 0 K, of −1.06 eV for Li and −1.90 eV for Sr, in equilibrium with solid SrO from the Materials Project, solid SrAs from the Materials Project and solid LiSrAs from the Materials Project. Where the energy is below zero, the defect would form until it had moved the Fermi level.", "At a charge of +1 at least one starting structure didn't settle, or rearranged the whole cell, and is left out.", "These further numbers aren't settled. The distortion that traps the hole costs 0.34 eV, so that its light would peak at 1.35 eV."]}, "run_times": {"this_property": ["Our DFT code, r²SCAN single point, 2 runs (7 atoms): 6 s (75 k-points) and 7 s (243 k-points) on 4 vCPUs (AMD EPYC).", "Our DFT code, r²SCAN single point with band energies, 2 runs (7 atoms, 75 k-points): 6 s (bands at 6 k-points) and 13 s (bands at 39 k-points) on 4 vCPUs (AMD EPYC).", "Our DFT code, HSE06 single point with band energies (7 atoms, 75 k-points, bands at 1 k-point): 24 s on 16 vCPUs (AMD EPYC).", "Our DFT code, r²SCAN single point with band energies (7 atoms, 147 k-points, bands at 4 k-points): 8 s on 4 vCPUs (AMD EPYC).", "Our DFT code, r²SCAN DFPT Γ-point phonons, permittivity and Born charges with their ground state (7 atoms, 72 k-points, further k-points of its own for the field's response): 18 s on 16 vCPUs (AMD EPYC).", "Our DFT code, r²SCAN DFPT Γ-point phonons with their ground state (7 atoms, 392 k-points): 32 s on 16 vCPUs (AMD EPYC).", "pydefect, finite-size charge corrections, 10 runs: 2 to 3 s each on 4 vCPUs (AMD EPYC), summing to 24 s.", "Its runs, timed or not, include those on the perfect crystal, and any on an element, but not those behind its hull of competing phases."]}}